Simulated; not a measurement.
{"material": "amorphous Si₅₆B₃₂Mg₁₂ oxide", "nominal_atomic_percent": {"B": 11.76, "Mg": 4.41, "O": 63.24, "Si": 20.59}, "how_its_cells_were_made": "The learned potential PET-MAD-S 1.6 cooled 6 melts of about 102 atoms (starting temperature 4100 to 4400 K) at 110 to 120 K/ps, with its pressure corrected to DFT's, to 45% of their starting temperature, and then to 300 K in a few ps. VASP, in r²SCAN+rVV10 without spin, then relaxed each glass's atoms and volume at 0 K. Springs kept the hot anions from pairing. So fast a quench leaves more disorder than a real glass has, and the composition may really crystallise or unmix.", "cell": "Number 6 of 6. One cell's values scatter about the glass's.", "atoms_in_the_cell": {"B": 12, "Mg": 5, "O": 65, "Si": 21}, "structure": {"method": "A learned potential's quench, last relaxed in r²SCAN+rVV10 by our DFT code.", "cubic_cell_side_angstrom": 11.042, "positions_angstrom": {"B": [[5.24, 1.41, 2.65], [1.83, 0.78, 7.06], [3.03, 5.35, 8.29], [9.54, 2.47, 2.36], [9.38, 6.22, 7.67], [1.84, 7.06, 10.53], [4.28, 5.7, 3.01], [2.7, 4.61, 0.22], [5.72, 7.96, 10.42], [8.27, 2.32, 8.45], [9.15, 10.61, 5.64], [0.18, 8.77, 10.18]], "Mg": [[0.02, 4.56, 4.31], [3.19, 1.42, 0.65], [7.29, 0.01, 7.44], [8.33, 2.24, 5.15], [0.91, 6.11, 6.5]], "O": [[3.99, 1.54, 2.32], [1.82, 9.66, 4.95], [7.57, 7.32, 2.2], [10.87, 2.81, 2.15], [0.5, 9.56, 0.17], [3.61, 10.22, 9.22], [7.09, 3.45, 3.99], [1.07, 4.25, 5.97], [1.08, 1.59, 6.3], [4.77, 9.73, 5.56], [6.23, 2.14, 1.95], [9.09, 1.49, 3.24], [1.11, 1.32, 0.4], [4.88, 4.81, 3.85], [3.53, 7.38, 4.73], [1.9, 8.16, 2.81], [10.08, 2.95, 5.37], [3.98, 4.23, 10.87], [8.06, 0.36, 5.63], [9.44, 5.36, 3.76], [10.89, 3.66, 10.57], [2.05, 3.58, 0.9], [9.07, 7.52, 7.96], [8.62, 3.25, 9.41], [2.84, 7.97, 10.5], [8.44, 1.04, 8.51], [1.47, 10.77, 2.63], [1.98, 6.07, 8.03], [1.31, 10.57, 7.35], [10.52, 9.31, 9.13], [6.7, 4.83, 1.66], [5.37, 7.39, 6.59], [10.38, 0.05, 1.7], [3.86, 9.82, 3.16], [0.35, 8.25, 6.81], [2.96, 8.5, 6.98], [4.97, 6.61, 2.27], [5.88, 7.96, 9.05], [5.73, 0.55, 3.67], [5.63, 4.01, 6.19], [6.26, 6.88, 0.02], [2.07, 5.77, 10.98], [4.31, 5.9, 8.5], [7.13, 5.82, 5.02], [10.04, 10.52, 4.59], [0.99, 6.41, 4.57], [5.07, 8.99, 0.02], [6.82, 5.6, 7.92], [10.85, 3.04, 8.01], [9.5, 5.91, 6.31], [8.63, 3.24, 1.74], [9.26, 9.87, 6.83], [5.65, 3.44, 8.85], [3.01, 3.95, 8.51], [8.61, 7.85, 4.54], [2.77, 10.49, 0.55], [3.93, 1.77, 9.81], [3.07, 1.11, 7.48], [9.87, 5.4, 8.64], [0.56, 7.44, 10.2], [7.69, 2.99, 7.26], [5.59, 0.48, 8.02], [6.28, 8.96, 3.73], [2.91, 5.68, 2.92], [8.45, 9.81, 2.71]], "Si": [[0.89, 10.82, 1.1], [7.11, 3.42, 2.29], [4.18, 8.26, 5.94], [7.75, 8.49, 3.3], [1.62, 9.26, 6.5], [6.46, 4.03, 7.59], [3.53, 9.43, 10.63], [9.56, 10.94, 3.05], [8.72, 6.23, 4.84], [4.14, 0.56, 8.58], [4.17, 3.38, 9.47], [2.26, 6.91, 3.78], [6.41, 6.42, 1.55], [5.6, 6.71, 8.04], [0.6, 2.87, 0.7], [5.19, 10.11, 4.01], [6.16, 4.58, 4.78], [0.25, 2.97, 6.44], [2.28, 9.63, 3.39], [10.07, 8.76, 7.69], [10.09, 3.87, 9.16]]}}, "density": {"method": "The volume that VASP's r²SCAN+rVV10 gave after the learned potential's quench.", "known_error": "It was 4% from the measured density (root mean square) in 45 oxide glasses and dense films.", "g_per_cm3": 2.32}, "thermal_conductivity": {"method": "Calculated by the harmonic theory of Allen and Feldman, in r²SCAN+rVV10 without spin, by our plane-wave PAW DFT code. That relaxed the cell's atoms again at its volume, to 0.003 eV/Å, and found its force constants by perturbation theory, at 500 eV and Γ. They were interpolated to 4×4×4 wavevectors, with the long-ranged forces of the Born charges. A mode's diffusivity sums its couplings to the others by the heat flux, and we gave that sum's delta function a Gaussian's standard deviation of 1.6 meV, which is four spacings of the lower half of the modes. The modes have Bose–Einstein statistics, and the structure is frozen at every temperature. Anharmonicity, the long free paths of sound waves, any electrons' heat and a film's interfaces are left out.", "known_error": "It usually reads low, and it failed its check on films. For about 55 bulk oxide glasses at room temperature, it gave a median 0.8 of the measured value, and 0.65 to 1.1 for eight in ten. About a quarter of those were measured as diffusivities, which we multiplied by our own heat capacities. For 19 oxide and nitride films the median was 0.8 too, but that range was 0.5 to 1.6, and it predicted the changes between one laboratory's films no better than assuming none. In–Zn and In–Ga–Zn oxides read 0.45 to 0.75, and no oxide of Hf or Zr could be checked. Other temperatures are nearly unchecked, and the cold values can be much lower still, as Si₃N₄'s was at 100 K.", "at_300_k_w_per_m_k": 0.767, "along_x_y_and_z_at_300_k_w_per_m_k": [0.709, 0.962, 0.629], "by_temperature_w_per_m_k": {"100 K": 0.373, "150 K": 0.522, "200 K": 0.629, "250 K": 0.707, "300 K": 0.767, "400 K": 0.85, "500 K": 0.903, "600 K": 0.938}}, "dielectric_response": {"method": "Perturbation theory in r²SCAN+rVV10 by our DFT code, on a shifted 2×2×2 mesh, with the ions' part from the harmonic modes at Γ. One soft mode can dominate that part in a cell.", "known_error": "These weren't themselves checked against measurements. In 356 oxide cells both constants were a median 2% above those of a method in VASP, whose static constant erred by about 25% against measured oxides. That one was 1.6 to 1.8 times too high for five of nine films with much La or Zr, and only 0.4 to 0.6 of the four highest measured constants, those of Nb₂O₅, SrTa₂O₆, LaLuO₃ and a bismuth borate.", "electronic_dielectric_constant": 2.29, "static_dielectric_constant": 4.87, "mean_born_charges_e": {"B": 2.21, "Mg": 2.0, "O": -1.61, "Si": 3.23}}, "run_times": ["r²SCAN+rVV10 relaxation, perturbation theory with a field and Allen–Feldman sums in our DFT code (103 atoms): 443 s on 16 vCPUs (AMD EPYC)."]}